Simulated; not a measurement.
{"formula": "BiRhSe", "space_group": "P2_13", "property": "point defect", "of": {"defect": "I on Se's site"}, "method": {"name": "HSE06 supercell at one k-point, with the atoms held where r²SCAN left them after a search in PBEsol, and corrected for its size", "program": "VASP 6.6.1, with our DFT code for the band gap and the permittivities, and pydefect 0.10.1 for the correction", "known_error": "Twenty donors' levels were 0.13 eV from measured ones on average, but the eight deeper than 0.1 eV were 0.3 off and the worst 1.2."}, "notes": ["Charges from +1 to −1 were calculated, in a supercell of 48 atoms whose images lie 11.0 Å apart. There, at one k-point, VASP relaxed eight defect structures with PBEsol, and then, with r²SCAN, the best at each charge that the defect held. A relaxation stops, often at its first step in the second functional, once it is predicted to gain under 4 meV more in the first or 8 meV in the second, and that gain is counted. One that runs out of steps may have up to 50 meV left. The size correction (after Kumagai and Oba) uses a static permittivity of 35.", "This method can miss carriers that trap themselves on low-spin Co in its oxides, so it may miss one on Rh here, and a shallow level may in truth be deep.", "A DX centre isn't ruled out, since the search has missed that deep state of charge −1 in other such donors. Only the nearest neighbours are listed, so longer bonds may be left out.", "A shallow level's depth isn't the hybrid's own, since the model takes its mass and permittivity from the study in r²SCAN.", "The remaining notes are on the crystal's structure and ground state.", "The ground state's two gaps alone don't show whether spin–orbit coupling has inverted the bands.", "Without spin–orbit coupling, the gap in r²SCAN of a compound of Pb, Bi or Po can be far wider than the real one, as it is in PbTe and Bi₂Te₃.", "With spin–orbit coupling a gap in r²SCAN is usually too narrow, unless the bands are inverted, so it needn't be nearer the real one than the gap without."], "caution": "Some of these results are doubtful; see the notes after them.", "values": {"host_band_gap_eV": 0.7, "stable_charges": [1, 0], "further_charges_may_be_stable": true, "transition_levels": [{"charges": "+1/0", "above_valence_band_eV": 0.68, "below_conduction_band_eV": 0.02, "kind": "shallow donor"}]}, "structure": {"cell": {"a": 6.34}, "sites": [["Bi", "4a", 0.3709, 0.3709, 0.3709], ["Rh", "4a", 0.0127, 0.0127, 0.0127], ["Se", "4a", 0.6219, 0.6219, 0.6219]], "relaxed_in": "r²SCAN", "starting_structure": "a calculated one from the Materials Project"}, "ground_state": {"method": "r²SCAN", "program": "our DFT code", "energy_above_hull_meV_per_atom": 0, "magnetic_order": "none"}, "notes_on_the_results": {"notes": ["VASP then ran HSE06 on two of the defect's structures and on the perfect cell, with the atoms held. Those are the states that were stable in r²SCAN or might become so, and the hybrid hasn't tested any other charge. The valence-band top is the perfect cell's highest level, moved by r²SCAN's step from its k-point to the true top, and the gap of 0.7 eV is HSE06's by our DFT code. These values leave out spin–orbit coupling, which narrows the ground state's gap by 0.11 eV.", "As the Fermi level rises through the gap, the defect's charge goes from +1 to 0. (+1/0) is shallow: no deeper state of its electron was found, and a hydrogen-like model with a calculated band mass of 2.1 free-electron masses binds it by roughly 0.023 eV. No negative state was found to be stable in the gap.", "Counting from the valence-band top, the study from r²SCAN's energies, in the same gap, has (+1/0) shallow, about 0.023 eV from its own band's edge by a hydrogen-like model.", "At a charge of +1, it has 3 Rh at 2.63 to 2.66 Å and 1 Bi at 2.98 Å, where Se had 3 Rh at 2.56 Å and 1 Bi at 2.76 Å.", "In HSE06 some of the charge is in a band at a charge of 0, so that state is left out.", "These further numbers aren't settled. A state at a charge of 0 isn't counted, since some of the charge is in a band. If it is counted, then by HSE06's own states, at +1 and 0, (+1/0) lies 0.09 eV below the conduction-band bottom. The energy of so spread an electron depends on the cell. At its one k-point, the perfect crystal's lowest empty level lies 0.13 eV above the conduction-band bottom, and the electron gains up to 0.13 eV by exchange with itself."]}, "run_times": {"this_property": ["Our DFT code, HSE06 single point with band energies (12 atoms, 54 k-points, bands at 4 k-points): 3.2 min on 16 vCPUs (Intel Xeon).", "Our DFT code, HSE06 single point (12 atoms, 54 k-points): 29 s on 16 vCPUs (Intel Xeon).", "Our DFT code, r²SCAN single point with band energies (12 atoms, 5×5×5 k-mesh, bands at 4 k-points): 16 s on 4 vCPUs (Intel Xeon).", "Our DFT code, r²SCAN DFPT Γ-point phonons, permittivity and Born charges with their ground state (12 atoms, 250 k-points, 360-point k-mesh for the field's response in a reduced basis): 33 min on 16 vCPUs (Intel Xeon).", "pydefect, finite-size charge corrections, 8 runs: 2 to 3 s each on 4 vCPUs (AMD EPYC), summing to 17 s.", "Its runs, timed or not, include those on the perfect crystal, and the semilocal search for the defect's structures."]}}